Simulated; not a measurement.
{"formula": "MgGeSb2", "space_group": "I-42d", "property": "point defect", "of": {"defect": "interstitial H"}, "method": {"name": "r²SCAN+rVV10 supercell at one k-point, searched from several starting structures in PBEsol, corrected for its size, and set against HSE06's band edges", "program": "VASP 6.6.1, with our DFT code for the band edges and the permittivity, and pydefect 0.10.1 for the correction", "known_error": "Hydrogen's levels were 0.07 eV from measured ones on average in eight semiconductors; formation energies were 0.5 eV off for Schottky and Frenkel pairs, nearly all in halides, and a like calculation of neutral oxygen vacancies was 0.8 eV off."}, "notes": ["Charges from +1 to −1 were calculated, in a supercell of 48 atoms whose images lie 11.8 Å apart. There, at one mean-value k-point, away from Γ, VASP relaxed ten defect structures with PBEsol, and then, with r²SCAN+rVV10, the best at each charge that the defect held. A relaxation stops, often at its first step in the second functional, once it is predicted to gain under 4 meV more in the first or 8 meV in the second, and that gain is counted. One that runs out of steps may have up to 50 meV left. The size correction (after Kumagai and Oba) uses a static permittivity of 14.1 to 14.9 by axis.", "H₂ is taken as no richer than at 1000 K and 1 bar, and all else is at 0 K.", "Only its likeliest places were calculated, so a lower one may have been missed. Only the nearest neighbours are listed, so longer bonds may be left out.", "The remaining notes are on the crystal's structure and ground state.", "Without spin–orbit coupling, a narrow gap in r²SCAN+rVV10 of a compound of Sb, Te, Hg or Tl can be too wide as well as too narrow.", "With spin–orbit coupling a gap in r²SCAN+rVV10 is usually too narrow, so it needn't be nearer the real one than the gap without."], "caution": "Some of these results are doubtful; see the notes after them.", "values": {"host_band_gap_eV": 1.0, "stable_charges": [1, -1], "transition_levels": [{"charges": "+1/-1", "above_valence_band_eV": 0.51, "below_conduction_band_eV": 0.49}], "formation_energy_with_fermi_level_at_valence_band_top_eV": {"+1": 1.16, "0": 2.0, "-1": 2.17}, "formation_energy_with_fermi_level_in_mid_gap_eV": 1.66, "growth_for_these_energies": {"favours_the_defect": "most", "chemical_potentials_from_elements_at_0_K_eV": {"H": -0.71}, "in_equilibrium_with": ["H₂ gas at 1000 K and 1 bar"]}, "capture_of_a_carrier": {"charge_before": 0, "captures": "electron", "zero_phonon_line_eV": 0.82, "relaxation_energy_eV": 0.94, "mean_phonon_energy_meV": null, "huang_rhys_factor": null, "classical_barrier_to_nonradiative_capture_eV": null, "emission_peak_if_radiative_eV": null, "emission_width_at_300_K_eV": null}}, "structure": {"cell": {"a": 6.41, "c": 12.089}, "sites": [["Mg", "4a", 0, 0, 0], ["Ge", "4b", 0, 0, 0.5], ["Sb", "8d", 0.2717, 0.25, 0.125]], "relaxed_in": "r²SCAN+rVV10", "starting_structure": "a calculated one from the Alexandria database"}, "ground_state": {"method": "r²SCAN+rVV10", "program": "our DFT code", "energy_above_hull_meV_per_atom": 94, "magnetic_order": "none"}, "notes_on_the_results": {"notes": ["Aligned by the mean electrostatic potential, HSE06's valence-band top lies 0.16 eV below r²SCAN+rVV10's, and its conduction-band bottom 0.10 eV above r²SCAN+rVV10's, whose gap is 0.73 eV with the supercell's settings. These values leave out spin–orbit coupling, which narrows the ground state's gap by 0.16 eV. Unless it is said below, a deep level stays put while those edges move, so its depth changes by that edge's shift.", "The level (+1/−1) takes more than one electron at once (negative U), and there the charge 0 lies 0.33 eV higher.", "At a charge of +1, it has 1 Sb at 1.77 Å and 1 Mg at 1.99 Å. At a charge of −1, it has 1 Ge at 1.59 Å, and one Ge atom has moved 1.1 Å towards it.", "At a charge of 0 the defect can capture an electron from the conduction-band bottom, which frees 0.82 eV. The atoms then rearrange, by 15.0 amu^½ Å in mass-weighted distance, and give 0.94 eV to phonons, which is more than that, so it gives off no light. An atom moves by 1.5 Å or more, so that distance is too long if a like site lies nearer. By the forces that set off that motion, the phonons' mean energy is 29 meV, and so the Huang–Rhys factor is 33. The two states' parabolas cross 0.00 eV up, which is the classical barrier to capture without light. Any error in HSE06's gap passes into these energies. This capture is at the level (0/−1), 0.18 eV above the valence-band top and 0.82 eV below the conduction-band bottom. That isn't among the levels above, since the state at a charge of 0 misses being stable by 0.33 eV where it comes nearest. In that state, with one unpaired electron and 70% of the atoms' spin on two Ge and three Sb, it has 1 Sb at 1.75 Å and 1 Mg at 1.96 Å. One pair of parabolas doesn't describe so long a move, so the phonons' energy, the Huang–Rhys factor and the barrier can't be trusted. In our tests in GaN, this method's emission peaks were 0.15 to 0.9 eV too low.", "These further numbers aren't settled. At a charge of 0 the search for a trapped electron found one that is bound by 0.19 eV, but only 15% of it lies on its leading atom. The distortion that traps the electron costs 0.26 eV, so that its light would peak at 0.55 eV."]}, "run_times": {"this_property": ["Our DFT code, r²SCAN single point, 2 runs (8 atoms): 8 s (36 k-points) and 11 s (147 k-points) on 4 vCPUs (AMD EPYC).", "Our DFT code, r²SCAN single point with band energies, 2 runs (8 atoms, 5×5×5 k-mesh): 9 s (bands at 7 k-points) and 21 s (bands at 61 k-points) on 4 vCPUs (AMD EPYC).", "Our DFT code, HSE06 single point with band energies (8 atoms, 75 k-points, bands at 3 k-points): 64 s on 16 vCPUs (AMD EPYC).", "Our DFT code, r²SCAN single point with band energies (8 atoms, 75 k-points, bands at 4 k-points): 7 s on 4 vCPUs (AMD EPYC).", "Our DFT code, r²SCAN DFPT Γ-point phonons, permittivity and Born charges with their ground state (8 atoms, 147 k-points, further k-points of its own for the field's response): 59 s on 16 vCPUs (AMD EPYC).", "pydefect, finite-size charge corrections, 16 runs: 2 to 3 s each on 4 vCPUs (AMD EPYC), summing to 44 s.", "Its runs, timed or not, include those on the perfect crystal, and any on an element, but not those behind its hull of competing phases."]}}